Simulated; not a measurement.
{"formula": "Ni2Cu3Ga8", "space_group": "Cmmm", "property": "orbital make-up of the electronic states", "method": {"name": "r²SCAN, with Löwdin's projections of the states", "program": "our DFT code", "known_error": "In our tests on 61 crystals, our DFT code and VASP agreed within 0.05 eV on a centre and 1 point on a share nine times in ten, but another choice of orbitals often changes a share by 10 to 60% of itself, and typically moves a centre by 0.1 eV, or by 0.3 for an early metal's d and 0.7 for a metal's p."}, "notes": ["Our DFT code projects the states on free atoms' orbitals, made orthogonal by Löwdin's method, and our own script averages over energy, so counts and shares are approximate.", "A shell's centre is the mean energy of the middle 80% of its filled states, over all its element's atoms, and its marks are the means around their 10% and 90% points. Its count includes its share of the bonds, so a formally empty shell has one too.", "Energies are from the Fermi level, and states are counted down to −12 eV, or −17 for Ga 4s and Ga 4p. A shell may have gaps between its marks, so its centre is a mean and needn't be a level. Weight in a distant band can pull a mark far out, and the centre too.", "Densities of states are of both spins, and are converged to about 5%, except beside narrow peaks and in dips. Those at the Fermi level are averaged over about 0.1 eV, so beside a steep edge they take in its tail.", "The rest of the states lies in shells that aren't named, such as most elements' outer s, or in no orbital, as between the atoms. Most metals' empty p shells aren't projected on, so their neighbours' counts and shares take in part of that weight."], "values": {"filled_shells": {"Ni 3d": {"electrons_per_atom": 8.9, "centre_eV": -2.4, "lower_mark_eV": -3.8, "upper_mark_eV": -1.2}, "Cu 3d": {"electrons_per_atom": 9.7, "centre_eV": -3.91, "lower_mark_eV": -5.0, "upper_mark_eV": -2.9}, "Ga 4s": {"electrons_per_atom": 1.1, "centre_eV": -6.94, "lower_mark_eV": -10.3, "upper_mark_eV": -2.2}, "Ga 4p": {"electrons_per_atom": 2.2, "centre_eV": -4.11, "lower_mark_eV": -8.9, "upper_mark_eV": -0.8}}, "states_at_the_fermi_level_per_eV_per_atom": 0.28, "mean_states_per_eV_per_atom_in_ranges_from_the_fermi_level": {"−1.5 to 0 eV": 0.4, "−0.3 to 0 eV": 0.3, "0 to 0.3 eV": 0.27, "0 to 1.5 eV": 0.27}, "shares_at_the_fermi_level_percent": {"Ga 4p": 57, "Ni 3d": 17, "Ga 4s": 12, "Cu 3d": 7, "the rest": 8}, "states_at_the_fermi_level_per_eV_per_atom_of_its_element": {"Ni 3d": 0.3, "Cu 3d": 0.08, "Ga 4s": 0.052, "Ga 4p": 0.26}}, "structure": {"cell": {"a": 8.053, "b": 11.64, "c": 4.021}, "sites": [["Ni", "4i", 0, 0.2508, 0], ["Cu", "2a", 0, 0, 0], ["Cu", "4h", 0.2439, 0, 0.5], ["Ga", "4j", 0, 0.1409, 0.5], ["Ga", "4j", 0, 0.3752, 0.5], ["Ga", "8p", 0.2427, 0.3666, 0]], "relaxed_in": "r²SCAN", "starting_structure": "a calculated one from the Alexandria database"}, "ground_state": {"method": "r²SCAN", "program": "our DFT code", "energy_above_hull_meV_per_atom": 30, "magnetic_order": "none"}, "notes_on_the_results": {"notes": ["Within 1.5 eV of the Fermi level the density of states, per eV and atom and averaged over about 0.1 eV, is highest (0.50) at the lower end of that range. Within 1.5 eV of the Fermi level it is lowest (0.23) at +0.65 eV."]}, "run_times": {"this_property": ["Our DFT code, r²SCAN single point with density of states (13 atoms, 324 k-points, 1,600-point k-mesh for the density of states): 42 s on 16 vCPUs (AMD EPYC)."]}}